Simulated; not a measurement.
{"formula": "Mg2Ga9Sn", "space_group": "P4/mmm", "property": "Mössbauer parameters", "of": {"nucleus": "119Sn"}, "method": {"name": "r²SCAN", "program": "dft", "known_error": "In our tests its isomer shifts missed 27 measured ones by 0.12 mm/s on average, and its splittings were typically a quarter off, and too large for tin(II)."}, "notes": ["The parameters are for atoms at rest. Velocities are for the γ ray of 23.87 keV. The splitting has the sign of eQVzz, for the excited level's tabulated quadrupole moment Q of −132 mb (Stone, IAEA, INDC(NDS)-0833, 2021).", "The isomer shift is against CaSnO₃ or SnO₂, from the density at the nucleus by a straight line that is fitted to the measured shifts of 27 sites. How well it ranks similar crystals hasn't been tested.", "Spin–orbit coupling is left out, which can move the gradients at and beside Sn. In our tests it moved some heavy elements' by next to nothing, and Bi's in Bi₂Se₃ by over half.", "The remaining notes are on the crystal's structure and ground state.", "r²SCAN puts grey tin, the reference for Sn, about 0.1 eV per atom too far below white tin, the metal (against the real difference in Mehl et al., arXiv:2010.07168). So a metal's formation energy can be about 0.1 eV too high for each Sn atom, as our fit to measured intermetallics also finds, with a wide scatter. That changes its energy above the hull only where elemental Sn is a competing phase."], "structure": {"cell": {"a": 4.183, "c": 12.85}, "sites": [["Mg", "2g", 0, 0, 0.3422], ["Ga", "1c", 0.5, 0.5, 0], ["Ga", "2e", 0, 0.5, 0.5], ["Ga", "2h", 0.5, 0.5, 0.3397], ["Ga", "4i", 0, 0.5, 0.1801], ["Sn", "1a", 0, 0, 0]], "relaxed_in": "r²SCAN", "starting_structure": "a calculated one from the Alexandria database"}, "values": {"sites": {"Sn": {"isomer_shift_mm_per_s": 2.7, "quadrupole_splitting_mm_per_s": -0.49, "Vzz_1e21_V_per_m2": 5.87, "asymmetry": 0, "Vzz_axis": "along c"}}}, "ground_state": {"method": "r²SCAN", "program": "dft", "energy_above_hull_meV_per_atom": 126, "magnetic_order": "none"}, "notes_on_the_results": {"notes": ["At Sn, a coarser mesh of k-points changes the quadrupole splitting by 0.05 mm/s.", "By Löwdin's projections, Sn's valence shell holds 1.45 s and 2.17 p electrons, of which the p orbital along the axis of Vzz holds 0.67 electrons, and the two across it 0.75 each on average. These counts move charge from anions to cations, so they compare only between sites with like neighbours, and to about 0.03 electron. In our tests an imbalance of under 0.2 electron followed the gradient poorly. In a few test crystals an s electron was worth about +3.6 mm/s of shift, and a p electron −0.4."]}, "run_times": {"this_property": ["r²SCAN single point with electric field gradients (12 atoms, 864 k-points): 10 s on 16 vCPUs (AMD EPYC).", "r²SCAN single point with electric field gradients (12 atoms, 392 k-points): 28 s on 4 vCPUs (AMD EPYC).", "r²SCAN single point (12 atoms, 392 k-points): 46 s on 4 vCPUs (AMD EPYC).", "Together these used 7.6 vCPU-minutes."]}}